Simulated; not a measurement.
{"formula": "HfIrGe", "space_group": "Pnma", "property": "core-level shift in X-ray photoemission", "of": {"line": "Ir 4f", "reference": "iridium, in space group 225"}, "method": {"name": "r²SCAN without spin–orbit coupling, with a core electron lifted to the Fermi level on one atom in a supercell of 48 atoms, and the valence electrons relaxed (ΔSCF). Our own script subtracts the reference crystal's result", "program": "VASP 6.6.1", "known_error": "In our tests on 43 lines of metals it missed the measured shifts by 0.3 eV on average, and Pd's and Pt's in intermetallics were about 0.6 too high."}, "notes": ["A positive shift is a higher binding energy than the reference's. The initial-state part is from the level's depth in the ground state, and the screening part is positive where the hole is screened less well than in the reference. Satellites, vibrations and surfaces are left out.", "The level's depth is from the crystal's own cell, and the screening part from two runs of the supercell with the same settings, with the hole and without. There the hole's atom is a species of its own, and the others may have softer PAW files.", "The reference was calculated at its measured structure."], "structure": {"cell": {"a": 6.512, "b": 4.022, "c": 7.528}, "sites": [["Hf", "4c", 0.0219, 0.25, 0.1862], ["Ir", "4c", 0.1539, 0.25, 0.5649], ["Ge", "4c", 0.2687, 0.25, 0.8814]], "relaxed_in": "r²SCAN", "starting_structure": "a calculated one from the Materials Project"}, "values": {"binding_energy_from_the_fermi_level_eV": 60.36, "binding_energy_shift_eV": -0.44, "initial_state_part_eV": -0.64, "screening_part_eV": 0.2, "counted_from": "the Fermi level", "reference_counted_from": "the Fermi level"}, "ground_state": {"method": "r²SCAN", "program": "our DFT code", "energy_above_hull_meV_per_atom": 0, "magnetic_order": "none"}, "notes_on_the_results": {"notes": ["The remaining notes are on the crystal's structure and ground state.", "An estimate puts this formula's other structure higher. It rests on a stored DFT result in our DFT code's r²SCAN."]}, "run_times": {"this_property": ["VASP, r²SCAN ground state with its core levels, 2 runs: 13 s (1 atom, 24×24×24 k-mesh) and 5.1 min (12 atoms, 450 k-points) on 16 vCPUs (AMD EPYC).", "VASP, r²SCAN ΔSCF core-level binding energy from a ground state and a core-hole run, 2 runs: 4.0 min (27 atoms, 4×4×4 k-mesh) and 21 min (48 atoms, 32 k-points) on 16 vCPUs.", "Together these used 8.0 vCPU-hours.", "Its runs, timed or not, include those on its reference."]}}